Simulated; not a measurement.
{"formula": "TlGaGeF6", "space_group": "C2", "property": "Bader charges", "method": {"name": "r²SCAN, with Bader's analysis of the density", "program": "our DFT code", "known_error": "In our tests on over 100 crystals, our DFT code's and VASP's mean charges of an element differed by 0.01 e in the median, and by about 0.3 e at most, in perchlorates, where our DFT code's match a calculation with all the electrons."}, "notes": ["A Bader charge is not an oxidation state: in a salt it's usually smaller, and in an alloy it also counts how the atoms share the space.", "Our own script averages the atoms' charges, and gives any maximum of the density on a bond between two like atoms of a non-metal or metalloid to those atoms.", "The values leave out spin–orbit coupling.", "The remaining notes are on the crystal's structure and ground state.", "Without spin–orbit coupling, the gap in r²SCAN of a halide of Tl or Pb is typically about 10% too narrow.", "With spin–orbit coupling a gap in r²SCAN is usually too narrow, so it needn't be nearer the real one than the gap without."], "structure": {"cell": {"a": 5.078, "b": 11.635, "c": 5.416, "beta": 94.38}, "sites": [["Tl", "2a", 0, 0, 0], ["Ga", "2b", 0, 0.6572, 0.5], ["Ge", "2b", 0, 0.3133, 0.5], ["F", "4c", 0.0944, 0.5498, 0.279], ["F", "4c", 0.1406, 0.7759, 0.3012], ["F", "4c", 0.1516, 0.1884, 0.3159]], "relaxed_in": "r²SCAN", "starting_structure": "a calculated one from the Alexandria database"}, "values": {"mean_charges_e": {"Tl": 0.92, "Ga": 2.18, "Ge": 1.54, "F": -0.77}, "mean_basin_volumes_Å3": {"Tl": 33.0, "Ga": 6.7, "Ge": 19.0, "F": 15.9}}, "ground_state": {"method": "r²SCAN", "program": "our DFT code", "energy_above_hull_meV_per_atom": 115, "magnetic_order": "none"}, "notes_on_the_results": {"notes": ["The basins leave out 4% of the cell, where the density is under 0.001 electrons per bohr³."]}, "run_times": {"this_property": ["Our DFT code, r²SCAN single point with Bader charges (9 atoms, 288 k-points): 41 s on 4 vCPUs (Intel Xeon)."]}}